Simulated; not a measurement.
{"material": "amorphous Hf₅₉Al₂₄Ta₁₇ oxide", "nominal_atomic_percent": {"Al": 8.09, "Hf": 19.9, "O": 66.27, "Ta": 5.73}, "how_its_cells_were_made": "The learned potential PET-MAD-S 1.6 cooled 6 melts of about 101 atoms (starting temperature 4000 to 4400 K) at 87 to 97 K/ps, with its pressure corrected to DFT's, to 45% of their starting temperature, and then to 300 K in a few ps. VASP, in r²SCAN+rVV10 without spin, then relaxed each glass's atoms and volume at 0 K. Springs kept the hot anions from pairing. So fast a quench leaves more disorder than a real glass has, and the composition may really crystallise or unmix.", "cell": "Number 5 of 6. One cell's values scatter about the glass's.", "atoms_in_the_cell": {"Al": 8, "Hf": 20, "O": 67, "Ta": 6}, "structure": {"method": "A learned potential's quench, last relaxed in r²SCAN+rVV10 by our DFT code.", "cubic_cell_side_angstrom": 10.738, "positions_angstrom": {"Al": [[6.64, 0.13, 1.11], [1.81, 5.92, 1.29], [5.41, 10.49, 3.9], [7.26, 8.11, 2.91], [2.06, 6.12, 9.05], [3.05, 8.6, 0.2], [0.38, 8.42, 9.57], [4.77, 2.55, 8.51]], "Hf": [[9.4, 5.81, 4.24], [10.42, 3.97, 10.21], [10.3, 1.0, 0.62], [6.17, 5.17, 4.88], [5.83, 7.54, 0.37], [9.49, 0.04, 4.05], [2.21, 0.11, 8.17], [4.56, 4.19, 2.12], [10.71, 8.16, 6.64], [4.06, 7.71, 6.86], [8.08, 3.8, 7.28], [2.57, 2.81, 10.6], [3.97, 7.56, 3.59], [9.18, 6.56, 0.76], [7.55, 8.83, 5.64], [2.09, 10.28, 5.01], [8.21, 3.11, 2.19], [6.6, 1.33, 6.2], [0.56, 8.55, 2.37], [6.34, 4.32, 10.36]], "O": [[1.84, 9.47, 9.69], [9.59, 4.1, 5.79], [1.74, 3.38, 5.26], [4.57, 8.77, 9.98], [7.18, 5.59, 6.93], [2.25, 9.55, 1.54], [2.71, 0.97, 6.34], [6.0, 0.29, 10.21], [5.27, 0.37, 2.25], [3.25, 1.56, 9.12], [8.05, 1.12, 1.54], [3.64, 9.9, 3.63], [4.15, 3.22, 6.95], [2.66, 4.42, 1.43], [6.84, 9.15, 1.45], [1.64, 4.49, 9.59], [7.4, 6.85, 1.64], [9.42, 9.91, 6.01], [4.46, 3.55, 9.95], [4.74, 6.48, 5.46], [2.58, 1.36, 3.71], [1.49, 9.47, 6.8], [9.41, 4.19, 8.6], [8.52, 1.77, 6.96], [0.35, 1.04, 4.88], [7.75, 4.54, 3.58], [6.31, 3.31, 1.46], [6.07, 8.14, 7.13], [9.92, 6.99, 2.67], [5.47, 1.05, 7.82], [7.01, 8.59, 9.45], [2.98, 8.29, 5.25], [9.98, 2.83, 1.21], [10.46, 8.25, 0.46], [4.28, 7.98, 1.58], [2.03, 7.03, 2.68], [10.02, 9.21, 8.45], [0.61, 2.23, 9.97], [4.93, 1.1, 5.02], [8.39, 4.59, 0.44], [4.52, 3.66, 4.14], [7.31, 10.26, 7.38], [1.69, 1.21, 1.05], [10.53, 4.26, 3.38], [9.14, 0.62, 9.75], [2.28, 6.99, 10.65], [0.76, 7.14, 8.37], [3.87, 2.23, 1.42], [0.34, 0.89, 7.79], [7.16, 0.06, 4.72], [5.85, 8.71, 4.03], [6.7, 3.28, 5.74], [0.17, 5.51, 0.74], [4.02, 9.69, 7.73], [5.14, 5.57, 0.71], [8.95, 6.79, 9.49], [8.69, 7.67, 6.86], [3.41, 6.39, 8.06], [9.08, 2.06, 3.82], [6.58, 3.27, 8.62], [6.34, 6.12, 9.46], [10.7, 6.66, 5.41], [0.52, 9.25, 4.25], [5.1, 5.88, 3.18], [7.53, 6.86, 4.52], [8.53, 8.98, 3.76], [10.36, 10.45, 2.2]], "Ta": [[10.67, 3.0, 4.73], [3.19, 0.59, 2.14], [7.53, 7.08, 8.3], [5.72, 9.97, 8.7], [3.48, 2.56, 5.38], [9.38, 0.25, 7.93]]}}, "density": {"method": "The volume that VASP's r²SCAN+rVV10 gave after the learned potential's quench.", "known_error": "It was 4% from the measured density (root mean square) in 45 oxide glasses and dense films.", "g_per_cm3": 7.97}, "thermal_conductivity": {"method": "Calculated by the harmonic theory of Allen and Feldman, in r²SCAN+rVV10 without spin, by our plane-wave PAW DFT code. That relaxed the cell's atoms again at its volume, to 0.003 eV/Å, and found its force constants by perturbation theory, at 500 eV and Γ. They were interpolated to 4×4×4 wavevectors, with the long-ranged forces of the Born charges. A mode's diffusivity sums its couplings to the others by the heat flux, and we gave that sum's delta function a Gaussian's standard deviation of 1.2 meV, which is four spacings of the lower half of the modes. The modes have Bose–Einstein statistics, and the structure is frozen at every temperature. Anharmonicity, the long free paths of sound waves, any electrons' heat and a film's interfaces are left out.", "known_error": "It usually reads low, and it failed its check on films. For about 55 bulk oxide glasses at room temperature, it gave a median 0.8 of the measured value, and 0.65 to 1.1 for eight in ten. About a quarter of those were measured as diffusivities, which we multiplied by our own heat capacities. For 19 oxide and nitride films the median was 0.8 too, but that range was 0.5 to 1.6, and it predicted the changes between one laboratory's films no better than assuming none. In–Zn and In–Ga–Zn oxides read 0.45 to 0.75, and no oxide of Hf or Zr could be checked. Other temperatures are nearly unchecked, and the cold values can be much lower still, as Si₃N₄'s was at 100 K.", "at_300_k_w_per_m_k": 0.799, "along_x_y_and_z_at_300_k_w_per_m_k": [0.753, 0.803, 0.84], "by_temperature_w_per_m_k": {"100 K": 0.364, "150 K": 0.518, "200 K": 0.639, "250 K": 0.731, "300 K": 0.799, "400 K": 0.885, "500 K": 0.935, "600 K": 0.965}}, "dielectric_response": {"method": "Perturbation theory in r²SCAN+rVV10 by our DFT code, on a shifted 2×2×2 mesh, with the ions' part from the harmonic modes at Γ. One soft mode can dominate that part in a cell.", "known_error": "These weren't themselves checked against measurements. In 356 oxide cells both constants were a median 2% above those of a method in VASP, whose static constant erred by about 25% against measured oxides. That one was 1.6 to 1.8 times too high for five of nine films with much La or Zr, and only 0.4 to 0.6 of the four highest measured constants, those of Nb₂O₅, SrTa₂O₆, LaLuO₃ and a bismuth borate.", "electronic_dielectric_constant": 4.07, "static_dielectric_constant": 15.6, "mean_born_charges_e": {"Al": 3.08, "Hf": 4.96, "O": -2.36, "Ta": 5.72}}, "run_times": ["r²SCAN+rVV10 relaxation, perturbation theory with a field and Allen–Feldman sums in our DFT code (101 atoms): 1,028 s on 16 vCPUs (AMD EPYC)."]}